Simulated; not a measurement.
{"formula": "C9H12N2O4", "space_group": "Cc", "property": "orbital make-up of the electronic states", "method": {"name": "r²SCAN+rVV10, with Löwdin's projections of the states", "program": "our DFT code", "known_error": "In our tests on 61 crystals, our DFT code and VASP agreed within 0.05 eV on a centre and 1 point on a share nine times in ten, but another choice of orbitals often changes a share by 10 to 60% of itself, and typically moves a centre by 0.1 eV, or by 0.3 for an early metal's d and 0.7 for a metal's p."}, "notes": ["Our DFT code projects the states on free atoms' orbitals, made orthogonal by Löwdin's method, and our own script averages over energy, so counts and shares are approximate.", "A shell's centre is the mean energy of the middle 80% of its filled states, over all its element's atoms, and its marks are the means around their 10% and 90% points. Its count includes its share of the bonds, so a formally empty shell has one too.", "Energies are from the valence-band top, and states are counted down to −12 eV. A shell may have gaps between its marks, so its centre is a mean and needn't be a level. Weight in a distant band can pull a mark far out, and the centre too.", "The shares of the highest filled and the lowest empty state are means over any states that are degenerate with them. Those within 0.3 eV can differ, since a flatter band nearby can outweigh that state.", "The rest of the states lies in shells that aren't named, such as most elements' outer s, or in no orbital, as between the atoms.", "The remaining notes are on the crystal's structure and ground state.", "In a crystal of molecules, the gap in r²SCAN+rVV10 was typically 35 to 45% narrower than by G₀W₀ in our tests."], "caution": "Some of these results are doubtful; see the notes after them.", "structure": {"cell": {"a": 14.014, "b": 8.968, "c": 9.956, "beta": 127.9}, "sites": [["C", "4a", -0.0044, 0.0141, 0.0172], ["C", "4a", 0, 0.2282, 0.5], ["C", "4a", 0.0394, 0.3081, 0.6615], ["C", "4a", 0.0846, 0.098, 0.5302], ["C", "4a", 0.1864, 0.327, 0.2207], ["C", "4a", 0.2506, 0.2592, 0.3755], ["C", "4a", 0.2977, 0.1519, 0.2235], ["C", "4a", 0.3999, 0.3891, 0.9448], ["C", "4a", 0.4718, 0.1635, 0.8653], ["H", "4a", 0.0262, 0.053, 0.1417], ["H", "4a", 0.035, 0.4906, 0.308], ["H", "4a", 0.0898, 0.0867, 0.4256], ["H", "4a", 0.1219, 0.4168, 0.1684], ["H", "4a", 0.1753, 0.1056, 0.65], ["H", "4a", 0.1764, 0.2745, -0.0003], ["H", "4a", 0.2543, 0.2782, 0.4851], ["H", "4a", 0.3361, 0.0769, 0.1835], ["H", "4a", 0.3334, 0.3911, 0.8065], ["H", "4a", 0.376, 0.0767, 0.4708], ["H", "4a", 0.3524, 0.3762, -0.001], ["H", "4a", 0.4715, 0.3897, 0.4348], ["O", "4a", 0.0617, 0.4286, 0.4137], ["O", "4a", 0.1147, 0.2469, 0.8014], ["O", "4a", 0.376, 0.1622, 0.7214], ["O", "4a", 0.4871, 0.0677, 0.1412], ["N", "4a", 0.2177, 0.2589, 0.1294], ["N", "4a", 0.3192, 0.1502, 0.374]], "relaxed_in": "r²SCAN+rVV10", "starting_structure": "a measured one from the Crystallography Open Database"}, "values": {"filled_shells": {"C 2p": {"electrons_per_atom": 2.6, "centre_eV": -4.39, "lower_mark_eV": -8.8, "upper_mark_eV": -0.8}, "H 1s": {"electrons_per_atom": 0.7, "centre_eV": -5.93, "lower_mark_eV": -10.5, "upper_mark_eV": -1.8}, "O 2p": {"electrons_per_atom": 4.7, "centre_eV": -3.06, "lower_mark_eV": -7.2, "upper_mark_eV": -0.4}, "N 2p": {"electrons_per_atom": 3.6, "centre_eV": -6.17, "lower_mark_eV": -10.8, "upper_mark_eV": -2.3}}, "shares_within_0.3_eV_of_the_valence_band_top_percent": {"O 2p": 70, "C 2p": 23, "H 1s": 2, "N 2p": 2, "the rest": 3}, "shares_within_0.3_eV_of_the_conduction_band_bottom_percent": {"C 2p": 55, "N 2p": 34, "O 2p": 3, "H 1s": 1, "the rest": 7}, "shares_of_the_highest_filled_state_percent": {"O 2p": 76, "C 2p": 16, "H 1s": 3, "N 2p": 1, "the rest": 3}, "shares_of_the_lowest_empty_state_percent": {"C 2p": 54, "N 2p": 34, "O 2p": 3, "H 1s": 1, "the rest": 8}}, "ground_state": {"method": "r²SCAN+rVV10", "program": "our DFT code", "energy_above_hull_meV_per_atom": 191, "magnetic_order": "none"}, "notes_on_the_results": {"notes": ["What a shell has below the lowest energy that is counted, as in the 2s bands of N, O and F, is left out, so its count can be short. That limit may run through a band here, so the marks and centres of H 1s and N 2p may depend on it.", "The remaining notes are on the crystal's structure and ground state.", "Its volume ends 7% smaller and its cell's a ends 6% shorter than in the measured structure from which it began. The calculation leaves out thermal and zero-point expansion."]}, "run_times": {"this_property": ["Our DFT code, r²SCAN+rVV10 single point with density of states (54 atoms, 4×4×4 k-mesh, 9×9×9 k-mesh for the density of states): 2.0 min on 16 vCPUs (AMD EPYC)."]}}